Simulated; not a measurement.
{"material": "Co(0001) on V-ended SrVO₃(001) (cubic perovskite structure)", "family": "metal films on ceramics with which they would react", "design": {"metal": "Co(0001)", "substrate": "SrVO3(001):V"}, "interface": "Co(0001) on V-ended SrVO₃(001) (cubic perovskite structure)", "metal_structure": "hcp", "model": "A clean film on a clean face, at 0 K. It is strained to a common cell with at least six of its atoms to a layer, and never to a smaller one or a multiple of that, even where the two lattices match, so it usually meets the face at many different sites. The work of adhesion is the work to part them, or twice the metal's surface energy if that is less. The contact angle follows from it by the Young–Dupré equation.", "method": "r²SCAN+rVV10 with PAW at 450 eV, in the DFT code. The learned potential PET-MAD searched for the face's reconstruction and the film's placing, and DFT relaxed the lowest that it found, with the ceramic's lower half held and the film's outer layers rigid. There is no dipole correction. Each material's crystal and surface energy, and an insulator's band edges, were calculated once beforehand, and aren't among this design's timed runs.", "check_against_measurements": {"summary": "This method failed its check. On 45 pairs that would react, changes in the work of adhesion were 1.3 J/m² from those of liquid drops, mostly read at second hand, where 0.45 was allowed and predicting none gives 0.94. Under half of the large changes had the right sign. The drops' works were divided by 0.78, for temperature. A real drop lies on the products of its reaction, while this film lies on the unreacted crystal. The angle was not scored, and the height and any barrier are unchecked.", "properties": {}}, "known_limit": "The work to part is the strained film's, while the metal's surface energy is the unstrained one. The contact angle, the cap on the work of adhesion and any interface energy therefore mix the two, and may be biased where the strain changes the film's area by over 5%, as it does in this cell. The size of that bias wasn't calculated. There is no Hubbard U, and no spin unless the metal is a magnet, so the oxide's metal ions at the cut face may be poorly described.", "warnings": ["This face's ending names its highest atoms, or an ionic crystal's highest cation, which needn't make up its whole outer plane.", "The pair was screened for reactions by a potential with no spin, which can miss this metal's."], "caution": "Some of these results are doubtful; see the notes after them.", "work_of_adhesion_J_per_m2": 1.69, "work_to_part_J_per_m2": 1.69, "work_to_part_before_sides_relax_J_per_m2": 2.29, "work_to_part_by_PET_MAD_J_per_m2": 1.8, "given_back_as_sides_relax_J_per_m2": {"film": 0.39, "ceramic": 0.21}, "contact_angle_degrees": 110, "metal_surface_energy_J_per_m2": 2.55, "ceramic_surface_energy_mean_of_both_faces_J_per_m2": 1.51, "first_layer_above_highest_ceramic_atom_angstrom": 1.93, "first_layer_to_nearest_ceramic_atom": {"Co–Sr": {"least_angstrom": 3.86, "mean_angstrom": 4.36, "film_atoms": 15, "film_atoms_near_the_least": 5, "near_means_within_angstrom": 0.35}, "Co–O": {"least_angstrom": 1.94, "mean_angstrom": 2.29, "film_atoms": 15, "film_atoms_near_the_least": 10, "near_means_within_angstrom": 0.35}, "Co–V": {"least_angstrom": 2.44, "mean_angstrom": 2.67, "film_atoms": 15, "film_atoms_near_the_least": 13, "near_means_within_angstrom": 0.35}}, "in_the_top_angstrom_of_a_cell_of_the_bare_face": "2 O and 1 V", "area_angstrom2": 72.9, "film_principal_strains": [-0.0203, -0.0572], "angle_as_laid_between_film_shortest_in_plane_bond_and_face_shortest_repeat_degrees": 12.5, "k_mesh": [3, 3, 1], "crystals": ["SrVO₃ is indexed in Pm-3m, with a = 3.818 Å, as DFT relaxed it. It started from the Crystallography Open Database's entry 1512117, which PET-MAD relaxed first."], "structure_relaxed_by_PET_MAD": {"cell_angstrom": [[3.818, 7.636, 0.0], [-7.636, 3.818, 0.0], [0.0, 0.0, 28.614]], "elements": ["Sr", "Sr", "Sr", "Sr", "Sr", "O", "O", "O", "O", "O", "V", "V", "V", "V", "V", "O", "O", "O", "O", "O", "O", "O", "O", "O", "O", "Sr", "Sr", "Sr", "Sr", "Sr", "O", "O", "O", "O", "O", "V", "V", "V", "V", "V", "O", "O", "O", "O", "O", "O", "O", "O", "O", "O", "Sr", "Sr", "Sr", "Sr", "Sr", "O", "O", "O", "O", "O", "V", "V", "V", "V", "V", "O", "O", "O", "O", "O", "O", "O", "O", "O", "O", "Co", "Co", "Co", "Co", "Co", "Co", "Co", "Co", "Co", "Co", "Co", "Co", "Co", "Co", "Co", "Co", "Co", "Co", "Co", "Co", "Co", "Co", "Co", "Co", "Co", "Co", "Co", "Co", "Co", "Co", "Co", "Co", "Co", "Co", "Co", "Co", "Co", "Co", "Co", "Co", "Co", "Co", "Co", "Co", "Co", "Co", "Co", "Co", "Co", "Co", "Co", "Co", "Co", "Co", "Co", "Co", "Co", "Co", "Co", "Co"], "positions_angstrom": [[-3.818, 3.818, 5.658], [-3.818, 7.636, 5.658], [0.0, 0.0, 5.658], [0.0, 3.818, 5.658], [0.0, 7.636, 5.658], [-1.909, 5.727, 5.5], [-1.909, 9.545, 5.5], [-5.726, 5.727, 5.5], [1.909, 5.727, 5.5], [-1.909, 1.909, 5.5], [-1.908, 5.727, 7.398], [-1.908, 9.545, 7.398], [-5.726, 5.727, 7.398], [1.909, 5.727, 7.398], [-1.908, 1.909, 7.398], [-3.818, 5.727, 7.411], [-3.818, 9.545, 7.411], [0.0, 1.909, 7.411], [0.0, 5.727, 7.411], [-3.818, 1.909, 7.411], [-1.908, 3.818, 7.411], [-1.908, 7.636, 7.411], [-5.726, 3.818, 7.411], [-5.726, 7.636, 7.411], [1.909, 7.636, 7.411], [-3.818, 3.818, 9.326], [-3.818, 7.636, 9.326], [0.0, 0.0, 9.326], [0.0, 3.818, 9.326], [0.0, 7.636, 9.326], [-1.909, 5.727, 9.326], [-1.909, 9.545, 9.326], [-5.727, 5.727, 9.326], [1.909, 5.727, 9.326], [-1.909, 1.909, 9.326], [-1.897, 5.731, 11.246], [-1.907, 9.556, 11.238], [-5.727, 5.723, 11.231], [1.899, 5.719, 11.228], [-1.917, 1.907, 11.253], [-3.805, 5.726, 11.262], [-3.821, 9.547, 11.244], [-0.008, 1.904, 11.254], [0.002, 5.724, 11.225], [-3.819, 1.913, 11.248], [-1.906, 3.82, 11.257], [-1.901, 7.639, 11.26], [-5.725, 3.819, 11.226], [1.907, 3.813, 11.237], [1.903, 7.636, 11.258], [-3.786, 3.81, 13.193], [-3.797, 7.641, 13.136], [-7.654, 3.817, 13.15], [-0.038, 3.815, 13.185], [0.003, 7.642, 13.21], [-1.82, 5.734, 13.219], [-1.917, 9.586, 13.186], [-5.736, 5.704, 13.154], [1.875, 5.701, 13.17], [-1.946, 1.916, 13.212], [-1.948, 5.75, 15.184], [-1.9, 9.557, 15.108], [-5.733, 5.726, 15.044], [1.925, 5.695, 15.071], [-1.876, 1.876, 15.21], [-3.805, 5.956, 15.032], [-3.838, 9.349, 15.114], [-0.002, 1.771, 15.083], [0.041, 5.679, 15.267], [-3.826, 1.921, 15.181], [-2.032, 3.839, 15.201], [-1.828, 7.678, 15.163], [-5.599, 3.857, 15.153], [-5.884, 7.57, 15.1], [2.001, 7.574, 15.126], [-4.344, 8.786, 16.952], [-5.195, 11.06, 17.002], [-7.452, 11.48, 17.359], [-9.722, 11.923, 17.038], [-3.622, 12.855, 16.988], [-5.912, 13.272, 17.373], [-8.135, 13.707, 17.035], [-2.828, 10.431, 17.253], [-2.12, 14.725, 16.993], [-4.394, 15.059, 17.316], [-6.621, 15.534, 17.011], [-1.342, 12.114, 16.991], [-3.007, 16.91, 17.088], [-5.207, 17.356, 17.396], [-7.505, 17.778, 16.923], [-3.116, 9.142, 19.118], [-3.883, 11.471, 19.069], [-6.157, 11.918, 19.215], [-8.478, 12.479, 19.136], [-2.32, 13.23, 19.014], [-4.598, 13.727, 19.196], [-6.955, 14.269, 19.158], [-9.224, 14.749, 19.123], [-0.808, 15.011, 18.979], [-3.077, 15.516, 19.125], [-5.413, 16.0, 19.209], [-7.695, 16.522, 18.984], [-5.382, 9.656, 19.034], [-7.674, 10.164, 19.226], [-6.203, 18.326, 19.167], [-4.403, 8.716, 21.11], [-5.166, 11.007, 21.11], [-7.457, 11.516, 21.11], [-9.748, 12.025, 21.11], [-3.639, 12.788, 21.11], [-5.93, 13.297, 21.11], [-8.221, 13.806, 21.11], [-2.876, 10.498, 21.11], [-2.112, 14.57, 21.11], [-4.403, 15.079, 21.11], [-6.694, 15.588, 21.11], [-1.349, 12.279, 21.11], [-2.876, 16.861, 21.11], [-5.166, 17.37, 21.11], [-7.457, 17.879, 21.11], [-3.13, 9.14, 23.114], [-3.894, 11.431, 23.114], [-6.184, 11.94, 23.114], [-8.475, 12.449, 23.114], [-2.367, 13.212, 23.114], [-4.657, 13.722, 23.114], [-6.948, 14.231, 23.114], [-9.239, 14.74, 23.114], [-0.84, 14.994, 23.114], [-3.13, 15.503, 23.114], [-5.421, 16.012, 23.114], [-7.712, 16.521, 23.114], [-5.421, 9.649, 23.114], [-7.712, 10.158, 23.114], [-6.184, 18.303, 23.114]]}, "structure_relaxed_by_DFT": {"cell_angstrom": [[3.818, 7.636, 0.0], [-7.636, 3.818, 0.0], [0.0, 0.0, 28.614]], "elements": ["Sr", "Sr", "Sr", "Sr", "Sr", "O", "O", "O", "O", "O", "V", "V", "V", "V", "V", "O", "O", "O", "O", "O", "O", "O", "O", "O", "O", "Sr", "Sr", "Sr", "Sr", "Sr", "O", "O", "O", "O", "O", "V", "V", "V", "V", "V", "O", "O", "O", "O", "O", "O", "O", "O", "O", "O", "Sr", "Sr", "Sr", "Sr", "Sr", "O", "O", "O", "O", "O", "V", "V", "V", "V", "V", "O", "O", "O", "O", "O", "O", "O", "O", "O", "O", "Co", "Co", "Co", "Co", "Co", "Co", "Co", "Co", "Co", "Co", "Co", "Co", "Co", "Co", "Co", "Co", "Co", "Co", "Co", "Co", "Co", "Co", "Co", "Co", "Co", "Co", "Co", "Co", "Co", "Co", "Co", "Co", "Co", "Co", "Co", "Co", "Co", "Co", "Co", "Co", "Co", "Co", "Co", "Co", "Co", "Co", "Co", "Co", "Co", "Co", "Co", "Co", "Co", "Co", "Co", "Co", "Co", "Co", "Co", "Co"], "positions_angstrom": [[-3.818, 3.818, 5.658], [-3.818, 7.636, 5.658], [0.0, 0.0, 5.658], [0.0, 3.818, 5.658], [0.0, 7.636, 5.658], [-1.909, 5.727, 5.5], [-1.909, 9.545, 5.5], [-5.726, 5.727, 5.5], [1.909, 5.727, 5.5], [-1.909, 1.909, 5.5], [-1.908, 5.727, 7.398], [-1.908, 9.545, 7.398], [-5.726, 5.727, 7.398], [1.909, 5.727, 7.398], [-1.908, 1.909, 7.398], [-3.818, 5.727, 7.411], [-3.818, 9.545, 7.411], [0.0, 1.909, 7.411], [0.0, 5.727, 7.411], [-3.818, 1.909, 7.411], [-1.908, 3.818, 7.411], [-1.908, 7.636, 7.411], [-5.726, 3.818, 7.411], [-5.726, 7.636, 7.411], [1.909, 7.636, 7.411], [-3.818, 3.818, 9.326], [-3.818, 7.636, 9.326], [0.0, 0.0, 9.326], [0.0, 3.818, 9.326], [0.0, 7.636, 9.326], [-1.909, 5.727, 9.326], [-1.909, 9.545, 9.326], [-5.727, 5.727, 9.326], [1.909, 5.727, 9.326], [-1.909, 1.909, 9.326], [-1.893, 5.74, 11.263], [-1.906, 9.561, 11.252], [-5.726, 5.73, 11.244], [1.898, 5.726, 11.238], [-1.915, 1.908, 11.262], [-3.805, 5.735, 11.292], [-3.821, 9.553, 11.286], [-0.009, 1.909, 11.29], [0.001, 5.73, 11.24], [-3.816, 1.92, 11.263], [-1.905, 3.822, 11.3], [-1.903, 7.652, 11.279], [-5.726, 3.828, 11.26], [1.907, 3.818, 11.264], [1.905, 7.635, 11.276], [-3.796, 3.827, 13.197], [-3.801, 7.655, 13.165], [-7.65, 3.821, 13.193], [-0.027, 3.826, 13.2], [0.005, 7.68, 13.219], [-1.812, 5.779, 13.24], [-1.888, 9.603, 13.23], [-5.729, 5.731, 13.215], [1.847, 5.7, 13.216], [-1.961, 1.879, 13.253], [-1.916, 5.817, 15.151], [-1.906, 9.576, 15.12], [-5.706, 5.741, 15.059], [1.87, 5.73, 15.075], [-1.861, 1.954, 15.177], [-3.811, 5.895, 15.099], [-3.84, 9.425, 15.119], [0.025, 1.837, 15.142], [0.044, 5.704, 15.337], [-3.838, 1.953, 15.281], [-1.97, 3.864, 15.138], [-1.844, 7.695, 15.215], [-5.638, 3.875, 15.228], [-5.805, 7.59, 15.224], [1.982, 7.597, 15.2], [-4.371, 8.776, 16.926], [-5.207, 11.049, 17.085], [-7.479, 11.425, 17.56], [-9.743, 11.867, 17.216], [-3.641, 12.827, 17.055], [-5.931, 13.197, 17.594], [-8.152, 13.674, 17.183], [-2.892, 10.447, 17.462], [-2.084, 14.668, 17.254], [-4.403, 14.992, 17.555], [-6.562, 15.434, 16.908], [-1.342, 12.113, 17.226], [-2.992, 16.849, 17.293], [-5.23, 17.242, 17.611], [-7.474, 17.734, 17.091], [-3.099, 9.09, 19.304], [-3.862, 11.432, 19.335], [-6.126, 11.863, 19.448], [-8.45, 12.442, 19.366], [-2.296, 13.184, 19.213], [-4.57, 13.661, 19.421], [-6.93, 14.229, 19.358], [-9.186, 14.718, 19.337], [-0.766, 14.962, 19.222], [-3.039, 15.486, 19.384], [-5.395, 15.934, 19.46], [-7.635, 16.501, 19.176], [-5.349, 9.617, 19.158], [-7.65, 10.091, 19.453], [-6.15, 18.298, 19.391], [-4.406, 8.657, 21.443], [-5.17, 10.948, 21.443], [-7.461, 11.457, 21.443], [-9.751, 11.966, 21.443], [-3.643, 12.73, 21.443], [-5.934, 13.239, 21.443], [-8.224, 13.748, 21.443], [-2.879, 10.439, 21.443], [-2.116, 14.511, 21.443], [-4.406, 15.02, 21.443], [-6.697, 15.529, 21.443], [-1.352, 12.221, 21.443], [-2.879, 16.802, 21.443], [-5.17, 17.311, 21.443], [-7.461, 17.82, 21.443], [-3.134, 9.082, 23.446], [-3.897, 11.372, 23.446], [-6.188, 11.881, 23.446], [-8.479, 12.39, 23.446], [-2.37, 13.154, 23.446], [-4.661, 13.663, 23.446], [-6.952, 14.172, 23.446], [-9.242, 14.681, 23.446], [-0.843, 14.936, 23.446], [-3.134, 15.444, 23.446], [-5.424, 15.954, 23.446], [-7.715, 16.463, 23.446], [-5.424, 9.59, 23.446], [-7.715, 10.1, 23.446], [-6.188, 18.244, 23.446]]}, "notes_on_the_results": {"warnings": ["Some of the ceramic's atoms have moments in the joined cell, so its bare slab was relaxed with spin too, from those moments. That lowered it by 0.29 J/m², with moments that ended at up to 0.77 μB. The work to part allows for this, though only roughly, since the two cells' moments needn't be arranged alike. The ceramic's surface energy doesn't.", "By PET-MAD's energies of known phases, these two would react, by 0.04 eV an atom. This is their contact before any new phase has grown."]}, "run_times": ["search of a film's placings with PET-MAD (135 atoms): 102 s on 16 vCPUs (Intel Xeon).", "r²SCAN+rVV10 relaxation of a slab (135 atoms): 1,267 s on 60 vCPUs (Intel Xeon).", "r²SCAN+rVV10 relaxation of a slab, 5 runs (60 to 75 atoms): 80 to 2,103 s each on 16 vCPUs (AMD EPYC, Intel Xeon)."]}